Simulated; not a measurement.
{"formula": "Pb(SH)2", "space_group": "Pm", "property": "refractive index and optical absorption", "method": {"name": "r²SCAN with spin–orbit coupling, by independent particles, with the shift that would give HSE06's gap without the coupling, and without excitons, local fields or phonons", "program": "dft", "known_error": "In our tests it missed 15 measured gaps of compounds of Tl, Pb or Bi by 0.4 eV on average, mostly too low, and eight refractive indices were 4% too high."}, "notes": ["Each transition is smeared by 0.1 eV, which limits how well an onset is placed.", "Local fields would lower the index and the absorption most for light polarised perpendicular to its layers. In our tests on four layered semiconductors, that index less the one within the layers was 0.2 to 0.6 too high, so a large birefringence may be half the real one, and a small one many times too small or of the wrong sign.", "The remaining notes are on the crystal's structure and ground state.", "Without spin–orbit coupling, the gap in r²SCAN of a compound of Pb, Bi or Po can be far wider than the real one, as it is in PbTe and Bi₂Te₃.", "With spin–orbit coupling a gap in r²SCAN is usually too narrow, so it needn't be nearer the real one than the gap without."], "caution": "Some of these results are doubtful; see the notes after them.", "structure": {"cell": {"a": 4.235, "b": 4.327, "c": 6.041, "beta": 106.89}, "sites": [["Pb", "1a", 0, 0, 0], ["H", "1a", 0.499, 0, 0.5332], ["H", "1b", 0.6108, 0.5, 0.2259], ["S", "1a", 0.8206, 0, 0.5438], ["S", "1b", 0.5035, 0.5, -0.0082]], "relaxed_in": "r²SCAN", "starting_structure": "a calculated one from the Alexandria database"}, "values": {"refractive_index_at_long_wavelengths": 2.56, "electronic_permittivity": 6.58, "refractive_index_at_589_nm": 3.07, "refractive_index_at_589_nm_by_polarisation": {"perpendicular to the ab plane": 2.6, "along a": 3.24, "along b": 3.31}, "birefringence_at_long_wavelengths": 0.296, "birefringence_at_589_nm": 0.71, "abbe_number": null, "onset_of_direct_absorption_at_1_per_μm_eV": 1.63, "onset_above_band_gap_eV": 0.21, "onset_of_direct_absorption_at_10_per_μm_eV": 2.25, "direct_absorption_at_589_nm_per_μm": 6.4, "efficiency_of_an_ideal_solar_cell_0.5_μm_thick_by_direct_absorption_percent": 25.1}, "ground_state": {"method": "r²SCAN", "program": "dft", "energy_above_hull_meV_per_atom": 45, "magnetic_order": "none"}, "notes_on_the_results": {"notes": ["Every transition is moved up by 0.30 eV, which without the coupling would make the least direct gap 2.15 eV, as in HSE06. The coupling narrows r²SCAN's least direct gap by 0.59 eV, to 1.26 eV, which the shift makes 1.55 eV. It narrows r²SCAN's band gap by 0.57 eV, and the same change turns the 1.98 eV in HSE06 into 1.42 eV.", "Some polarisation reaches 1 per μm at 1.56 eV, and at 1.93 eV all of them do, a spread of 0.38 eV. The first polarisation lies at 4° from a and the last nearly perpendicular to the ab plane, 89° apart.", "Up to 9 eV, the mean ε₂, smoothed by 0.1 eV, has a peak of 10 at 3.5 eV.", "Light of 589 nm lies above the direct gap, so the index there is the real part of a complex one, which we haven't tested and which can change fast with the wavelength. The mean index rises by 0.0788 from 656 to 486 nm, for an Abbe number of 26.3, which doesn't count, since the crystal absorbs at or near those wavelengths.", "Sunlight (AM1.5G) offers 32.3 mA/cm² above the band gap of 1.42 eV, of which a film 500 nm thick on a mirror, with no reflection at its front, absorbs 24.5 by direct transitions. With only the radiative loss of a perfect absorber with that gap, a film's efficiency would be 25.1%.", "Without the coupling, by the same functional and shift, absorption would reach 1 per μm at 2.16 eV, which is 0.18 eV above its band gap of 1.98 eV; the spread between polarisations would be 0.24 eV; the index at 589 nm would be 2.84; a film's efficiency would be 17.2%.", "The remaining notes are on the crystal's structure and ground state.", "The crystal's relaxation moved far from the starting structure."]}, "run_times": {"this_property": ["r²SCAN single point, 2 runs (5 atoms): 7 s (90 k-points) and 13 s (350 k-points) on 4 vCPUs (Intel Xeon).", "HSE06 single point with band energies (5 atoms, 90 k-points, bands at 11 k-points): 12 s on 16 vCPUs (Intel Xeon).", "r²SCAN+SOC single point with band energies (5 atoms, 90 k-points, with a search for the band edges over many further k-points): 4 s on 16 vCPUs (AMD EPYC).", "r²SCAN+SOC single point with independent-particle optics (5 atoms, 160 k-points, 10,240-point k-mesh for the optics, 70 bands): 7.0 min on 16 vCPUs (Intel Xeon).", "r²SCAN single point with independent-particle optics (5 atoms, 160 k-points, 10,240-point k-mesh for the optics, 35 bands): 84 s on 16 vCPUs (Intel Xeon).", "r²SCAN single point with independent-particle optics (5 atoms, 160 k-points, 80-point k-mesh for the optics, 35 bands, k·p interpolation between the k-points): 28 s on 4 vCPUs (Intel Xeon).", "Together these used 2.4 vCPU-hours."]}}